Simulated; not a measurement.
{"formula": "Sr2Ti6O13", "space_group": "C2/m", "property": "a calculation that gave no result", "of": {"calculation": "the phonons' Boltzmann equation", "settings": {"functional": "r2SCAN+U", "temperature": 300, "grain": 100}}, "method": {"name": "the phonons' Boltzmann equation, for the crystal as relaxed in r²SCAN+U (U = 1.4 eV on Ti)", "program": "dft"}, "notes": ["The remaining notes are on the crystal's structure and ground state.", "r²SCAN+U can choose the wrong magnetic order, or give one to a crystal that really has none.", "A U can give moments to a compound with one d electron that really has none, as it does the metal SrVO₃, and VO₂, whose ions really pair."], "structure": {"cell": {"a": 14.824, "b": 3.894, "c": 9.112, "beta": 98.34}, "sites": [["Sr", "4i", 0.4514, 0, 0.2212], ["Ti", "4i", 0.1209, 0, 0.0982], ["Ti", "4i", 0.1644, 0, 0.4436], ["Ti", "4i", 0.2446, 0, 0.7746], ["O", "2a", 0, 0, 0], ["O", "4i", 0.0648, 0, 0.2995], ["O", "4i", 0.1249, 0, 0.6205], ["O", "4i", 0.1656, 0, 0.9152], ["O", "4i", 0.2362, 0, 0.2493], ["O", "4i", 0.3005, 0, 0.5692], ["O", "4i", 0.376, 0, 0.8863]], "relaxed_in": "r²SCAN+U (U = 1.4 eV on Ti)", "starting_structure": "a measured one from the Crystallography Open Database"}, "ground_state": {"method": "r²SCAN+U", "program": "dft", "energy_above_hull_meV_per_atom": 16, "magnetic_order": "antiferromagnetic"}, "notes_on_the_results": {"notes": ["The conductivity isn't settled, since in 2 of the first 2 pairs of displaced supercells the electrons settled with other magnetic moments than the crystal's at rest."]}, "run_times": {"this_calculation": ["Drawing of randomly displaced supercells: 4 s on 4 vCPUs (AMD EPYC).", "r²SCAN+U single point, 4 runs (4 k-points, spin-polarised): from 65 s (126 atoms) to 3.8 min (210 atoms) on 16 vCPUs (AMD EPYC), summing to 8.8 min.", "Together these used 2.3 vCPU-hours."]}}